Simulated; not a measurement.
{"formula": "Na2GaRhO4", "space_group": "P2/m", "property": "effective masses", "method": {"name": "r²SCAN without spin–orbit coupling or phonons, as the bare bands' conductivity masses, averaged over each edge's carriers at 300 K", "program": "The DFT code and BoltzTraP2 26.3.1", "known_error": "We have no test on the edges of a gap that may lie between d levels, whose masses depend strongly on the functional."}, "notes": ["A carrier's mass is the harmonic mean over directions.", "The distance to the next band is the least at one k-point, among the states within 0.1 eV of the edge.", "Coordinates of k are in the reciprocal axes of the conventional cell.", "The remaining notes are on the crystal's structure and ground state.", "In our tests on compounds of Rh, Ir, Pd, Pt or Au with oxygen or a halogen, the gap in r²SCAN was typically 30 to 50% narrower than HSE06's, which may itself be too wide."], "caution": "Some of these results are doubtful; see the notes after them.", "values": {"electron_mass_mₑ": 0.82, "electron_masses_by_direction_mₑ": {"along a": 0.51, "along b": 1.0, "normal to the ab plane": 1.4}, "electron_density_of_states_mass_mₑ": 0.86, "effective_density_of_conduction_states_at_300_K_per_cm3": 2e+19, "conduction_bottom_at": "zone-boundary point k = (0.5, 0, −0.5)", "distance_to_the_next_conduction_band_eV": 1.01, "hole_mass_mₑ": 2.5, "hole_masses_by_direction_mₑ": {"along a": 1.2, "along b": 3.0, "normal to the ab plane": 11}, "hole_density_of_states_mass_mₑ": 3.1, "effective_density_of_valence_states_at_300_K_per_cm3": 1.4e+20, "valence_top_at": "zone-boundary point k = (0.5, 0, −0.5)", "distance_to_the_next_valence_band_eV": 0.43}, "structure": {"cell": {"a": 5.274, "b": 3.042, "c": 5.51, "beta": 108.42}, "sites": [["Na", "1a", 0, 0, 0], ["Na", "1e", 0.5, 0.5, 0], ["Ga", "1f", 0, 0.5, 0.5], ["Rh", "1g", 0.5, 0, 0.5], ["O", "2m", 0.227, 0, 0.7015], ["O", "2n", 0.258, 0.5, 0.3018]], "relaxed_in": "r²SCAN", "starting_structure": "a calculated one from the Alexandria database"}, "ground_state": {"method": "r²SCAN", "program": "dft", "energy_above_hull_meV_per_atom": 2, "magnetic_order": "none"}, "notes_on_the_results": {"notes": ["The gap of these bands, 1.85 eV, is well under HSE06's with spin–orbit coupling, 3.38, but HSE06 can overstate the gaps of such compounds, so either may be the nearer."]}, "run_times": {"this_property": ["r²SCAN single point with band energies, 5 runs (8 atoms, 120 k-points): from 12 s (bands at 260 k-points) to 18 s (bands at 320 k-points) on 4 vCPUs (Intel Xeon), summing to 77 s.", "BoltzTraP2, band interpolation and Boltzmann transport (8 atoms, 3 bands, 701 irreducible k-points): 11 s on 4 vCPUs (AMD EPYC).", "Together these used 5.9 vCPU-minutes."]}}